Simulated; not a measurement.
{"formula": "Nb5Ga13", "space_group": "Cmmm", "property": "Seebeck coefficient against doping and temperature", "of": {"carriers": "holes"}, "method": {"name": "Boltzmann equation at a constant relaxation time, on HSE06's bands with spin–orbit coupling, as our own script fitted them to its levels and r²SCAN's", "program": "The DFT code and BoltzTraP2 26.3.1", "known_error": "In our tests on five undoped semimetals at 300 K, it had the wrong sign in two, and missed the measured coefficients by 8 to 79 μV/K, while it gave another, Fe₂VAl, a false gap of about 1 eV. In later tests with the DFT code on ScAs and WSi₂, whose bands overlap by over 1 eV, it had the right signs, and missed their small coefficients by up to 7 μV/K. Our only test on a doped crystal whose bands overlap by over 0.1 eV in r²SCAN was Cu₃SbSe₄, which is really a semiconductor, and there it missed measured coefficients by up to 370 μV/K. Our checks add no k-points between the lines that a note describes, so a value can occasionally be off by several times what they show, above all where many bands cross near an edge, as in a supercell."}, "notes": ["Each mass is that of one parabolic band with as many holes and the same conductivity or Seebeck coefficient. Those are of the holes alone, and count the undoped crystal's own among them.", "The values without an axis are for grains of all orientations side by side.", "While one sign of carrier conducts, the coefficient depends on how the relaxation time changes with energy, and not on its length. The second set of values has scattering in proportion to the density of states, which in doped crystals missed measurements by more, nearly always falling short, and sometimes had the wrong sign. Among undoped semimetals it had the measured sign in CoSi, NbP, NbAs, TaAs and ScAs, but on r²SCAN's bands not in Fe₂VAl.", "Doping only moves the Fermi level in the static crystal's bands, which is crude at 10²¹ per cm³. Phonon drag and polarons are left out, and whether the crystal can be so doped or so heated isn't calculated."], "caution": "Some of these results are doubtful; see the notes after them.", "values": {"net_doping_per_cm3": [1e+18, 1e+19, 1e+20, 1e+21], "seebeck_coefficient_microvolt_per_K": {"300 K": [10, 10, 10, 10], "600 K": [19, 19, 19, 18], "900 K": [28, 28, 28, 26]}, "seebeck_coefficient_with_scattering_by_density_of_states_microvolt_per_K": {"300 K": [-5, -5, -4, 1], "600 K": [-4, -4, -3, -1], "900 K": [0, 0, 0, 2]}, "seebeck_coefficient_by_axis_microvolt_per_K": {"a": {"300 K": [14, 14, 14, 14], "600 K": [29, 29, 29, 28], "900 K": [43, 43, 43, 41]}, "b": {"300 K": [16, 16, 16, 11], "600 K": [21, 21, 21, 18], "900 K": [25, 25, 25, 21]}, "c": {"300 K": [6, 6, 6, 6], "600 K": [12, 12, 12, 11], "900 K": [18, 18, 18, 16]}}, "conductivity_over_relaxation_time_1e18_per_ohm_m_s": {"300 K": [180, 180, 180, 200], "600 K": [180, 180, 180, 200], "900 K": [180, 180, 180, 200]}, "conductivity_over_relaxation_time_by_axis_1e18_per_ohm_m_s": {"a": {"300 K": [190, 190, 190, 210], "600 K": [190, 190, 190, 220], "900 K": [190, 190, 190, 220]}, "b": {"300 K": [85, 86, 87, 97], "600 K": [85, 85, 86, 94], "900 K": [85, 85, 85, 92]}, "c": {"300 K": [270, 270, 270, 280], "600 K": [270, 270, 270, 280], "900 K": [260, 260, 270, 280]}}, "undoped_seebeck_coefficient_microvolt_per_K": {"300 K": 10, "600 K": 19, "900 K": 28}, "undoped_seebeck_coefficient_with_scattering_by_density_of_states_microvolt_per_K": {"300 K": -5, "600 K": -4, "900 K": 0}, "undoped_seebeck_coefficient_by_axis_microvolt_per_K": {"a": {"300 K": 14, "600 K": 29, "900 K": 43}, "b": {"300 K": 16, "600 K": 21, "900 K": 25}, "c": {"300 K": 6, "600 K": 12, "900 K": 18}}, "undoped_conductivity_over_relaxation_time_1e18_per_ohm_m_s": {"300 K": 180, "600 K": 180, "900 K": 180}, "undoped_conductivity_over_relaxation_time_by_axis_1e18_per_ohm_m_s": {"a": {"300 K": 190, "600 K": 190, "900 K": 190}, "b": {"300 K": 85, "600 K": 85, "900 K": 85}, "c": {"300 K": 270, "600 K": 270, "900 K": 260}}, "undoped_carriers_of_each_sign_per_cm3": {"300 K": 3.2e+21, "600 K": 3.2e+21, "900 K": 3.3e+21}, "fermi_level_below_the_valence_band_top_eV": {"300 K": [0.82, 0.82, 0.83, 0.88], "600 K": [0.81, 0.82, 0.82, 0.88], "900 K": [0.81, 0.81, 0.81, 0.87]}, "conductivity_mass_in_electron_masses": {"300 K": [0.68, 0.68, 0.69, 0.77], "600 K": [0.7, 0.7, 0.71, 0.78], "900 K": [0.72, 0.72, 0.73, 0.8]}, "seebeck_mass_in_electron_masses": {"300 K": [0.95, 0.95, 0.96, 1.0], "600 K": [0.91, 0.92, 0.92, 0.96], "900 K": [0.9, 0.9, 0.9, 0.93]}, "highest_power_factor_over_relaxation_time_1e10_W_per_m_K2_s": {"300 K": null, "600 K": null, "900 K": 14}, "doping_at_that_power_factor_per_cm3": {"300 K": null, "600 K": null, "900 K": 1e+17}, "seebeck_coefficient_at_that_power_factor_microvolt_per_K": {"300 K": null, "600 K": null, "900 K": 28}, "overlap_of_these_bands_eV": 2.36}, "structure": {"cell": {"a": 3.767, "b": 40.385, "c": 3.757}, "sites": [["Nb", "2a", 0, 0, 0], ["Nb", "4i", 0, 0.2161, 0], ["Nb", "4j", 0, 0.392, 0.5], ["Ga", "2c", 0.5, 0, 0.5], ["Ga", "4i", 0, 0.1116, 0], ["Ga", "4i", 0, 0.3354, 0], ["Ga", "4i", 0, 0.4455, 0], ["Ga", "4j", 0, 0.0547, 0.5], ["Ga", "4j", 0, 0.164, 0.5], ["Ga", "4j", 0, 0.2717, 0.5]], "relaxed_in": "r²SCAN", "starting_structure": "a measured one from the Crystallography Open Database"}, "ground_state": {"method": "r²SCAN", "program": "dft", "energy_above_hull_meV_per_atom": 0, "magnetic_order": "none"}, "notes_on_the_results": {"notes": ["The bands are r²SCAN's, corrected by a fit to HSE06's own levels at 39 k-points. Near the edges the fit misses a point that is left out of it by about 6 meV, on average.", "The bands have an overlap of 2.36 eV, against an overlap of 2.05 eV in r²SCAN with spin–orbit coupling. A narrow gap or an overlap can change much with the method, and these results with it.", "The sums count the calculated bands' states within 1.2 eV of the band edges, with BoltzTraP2's limit on the Fermi function's argument (fd._FD_XMAX) set to 60. For the second set, our script finds the mean squared velocity at each energy in bins of 0.005 meV, on up to eight randomly shifted k-meshes.", "BoltzTraP2 interpolated the bands from 3,649 k-points that symmetry leaves distinct, and misses further points in and around the overlap by about 5 meV. The crystal's lattice planes lie up to 20.2 Å apart, so each k-point near a band edge was put on a line of 16 across the zone, at right angles to those planes. As a check, the sums were repeated with lines of half as many, and with a Fourier series that is smoother from one line to the next, and on a coarser mesh of the interpolated bands, each time with other random shifts. That changes the given tables of Seebeck coefficients and conductivities by 4% or less, with a coefficient's size taken as at least 86 μV/K and at most 500. Any that it changes by over 5%, or doesn't give, is null, as is an axis's coefficient wherever its conductivity is. So is any mass or power factor that rests on one, or itself changes by over 10%, or whose best doping isn't settled.", "If the real crystal has a gap, even HSE06 may leave it too narrow or closed, since the structure was relaxed without one, which can move the bonds that set it.", "The undoped crystal's own electrons and holes change the coefficient by 10 μV/K or more up to 10²¹ per cm³ at 300 K, up to 10²¹ at 600 K and up to 10²¹ at 900 K, and the second set's often at heavier doping and lower temperature too. Those values hang on the overlap, and on giving electrons and holes the same relaxation time.", "The undoped values hang on the overlap, and the coefficient above all on the assumption that electrons and holes have the same relaxation time. At 300 and 600 K the two sets disagree even in its sign, so the bands alone don't settle it.", "The highest power factor is sought among the dopings of 10¹⁷ to 10²¹ per cm³ that give the coefficient the carriers' own sign, and leave the Fermi level within 0.5 eV of the overlap. At 900 K it is still rising at one of those limits. At 900 K its coefficient is under 100 μV/K in size, so the carriers' own conduction of heat would leave a poor thermoelectric."]}, "run_times": {"this_property": ["r²SCAN+SOC single point with band energies, 18 runs (18 atoms, 216 k-points): from 39 s (bands at 9 k-points) to 87 s (bands at 56 k-points) on 16 vCPUs (AMD EPYC), summing to 19 min.", "Gaussian-process model of a hybrid's correction to the bands, 3 runs: 1 to 2 s each on 4 vCPUs (AMD EPYC), summing to 4 s.", "HSE06+SOC single point with band energies, 5 runs (18 atoms, 25 k-points, bands at 6 k-points, light settings): 89 s to 1.8 min each on 32 vCPUs (AMD EPYC), summing to 8.6 min.", "r²SCAN+SOC single point with band energies, 45 runs (18 atoms, 216 k-points): from 58 s (bands at 64 k-points) to 5.5 min (bands at 65 k-points) on 16 vCPUs (Intel Xeon), summing to 94 min.", "BoltzTraP2, band interpolation and Boltzmann transport, 3 runs (18 atoms, 31 bands, 3,649 irreducible k-points): 4.1 to 5.4 min each on 16 vCPUs (AMD EPYC), summing to 14 min.", "BoltzTraP2, band interpolation and Boltzmann transport (18 atoms, 31 bands, 1,961 irreducible k-points): 70 s on 4 vCPUs (Intel Xeon).", "Together these used 39 vCPU-hours."]}}